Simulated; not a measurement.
{"formula": "Bi2Se2S", "space_group": "Pnma", "property": "refractive index and optical absorption", "method": {"name": "r²SCAN+rVV10 by independent particles, moved to HSE06's gap, without excitons, local fields, phonons or spin–orbit coupling", "program": "dft", "known_error": "In our tests on 54 crystals with direct gaps over 1.2 eV, it missed the refractive index measured below the gap by 3% on average, while Abbe numbers were about a quarter too high, and absorption near the edge was often only half the measured."}, "notes": ["Local fields would lower the index and the absorption most for light polarised perpendicular to its layers. In our tests on four layered semiconductors, that index less the one within the layers was 0.2 to 0.6 too high, so a large birefringence may be half the real one, and a small one many times too small or of the wrong sign. If p, d or f levels of Bi form a band edge, spin–orbit coupling mixes them, which can brighten a weak or forbidden transition, though not one that parity forbids, and can shrink the spread between polarisations.", "The onsets share the error of HSE06's gap. In our tests on 56 compounds of Tl, Pb or Bi, HSE06 without spin–orbit coupling missed the measured gap by 0.5 eV on average, and was usually too wide.", "Coordinates of k are in the reciprocal axes of the conventional cell.", "The remaining notes are on the crystal's structure and ground state.", "Without spin–orbit coupling, the gap in r²SCAN+rVV10 of a compound of Pb, Bi or Po can be far wider than the real one, as it is in PbTe and Bi₂Te₃.", "With spin–orbit coupling a gap in r²SCAN+rVV10 is usually too narrow, so it needn't be nearer the real one than the gap without."], "caution": "Some of these results are doubtful; see the notes after them.", "values": {"refractive_index_at_long_wavelengths": 3.76, "electronic_permittivity": 14.2, "refractive_index_at_589_nm": 5.13, "refractive_index_at_589_nm_by_polarisation": {"along a": 4.74, "along b": 5.34, "along c": 5.3}, "birefringence_at_long_wavelengths": 0.323, "birefringence_at_589_nm": 0.602, "abbe_number": null, "onset_of_direct_absorption_at_1_per_μm_eV": 1.76, "onset_above_band_gap_eV": 0.23, "onset_of_direct_absorption_at_10_per_μm_eV": 2.08, "direct_absorption_at_589_nm_per_μm": 12, "efficiency_of_an_ideal_solar_cell_0.5_μm_thick_by_direct_absorption_percent": 26.1}, "structure": {"cell": {"a": 11.647, "b": 4.084, "c": 11.368}, "sites": [["Bi", "4c", 0.0131, 0.25, 0.1656], ["Bi", "4c", 0.3387, 0.25, 0.9626], ["Se", "4c", 0.0527, 0.25, 0.6336], ["Se", "4c", 0.2217, 0.25, 0.2994], ["S", "4c", 0.3815, 0.25, 0.5546]], "relaxed_in": "r²SCAN+rVV10", "starting_structure": "a calculated one from the Materials Project"}, "ground_state": {"method": "r²SCAN+rVV10", "program": "dft", "energy_above_hull_meV_per_atom": 9, "magnetic_order": "none"}, "notes_on_the_results": {"notes": ["Every transition is moved up by 0.27 eV, which makes the least direct gap 1.55 eV, as in HSE06. That is also its band gap, to within 0.02 eV.", "The transition across r²SCAN+rVV10's least direct gap, at a point near k = (0, 0, 0.13), is weak: its Kane energy 2|p|²/m is 0.29 eV, as a mean over polarisations (0.87 along a, 0.00 along b and 0.00 along c). The first transition at that point whose mean Kane energy is 1 eV or more lies 0.30 eV higher.", "Some polarisation reaches 1 per μm at 1.56 eV, and at 2.00 eV all of them do, a spread of 0.44 eV. By axis, it is first reached at 1.56 eV along a, 2.00 eV along b and 1.74 eV along c.", "Up to 9 eV, the mean ε₂, smoothed, has a peak of 28 at 3.5 eV.", "Light of 589 nm lies above the direct gap, so the index there is the real part of a complex one, which we haven't tested and which can change fast with the wavelength. The mean index rises by 0.4053 from 656 to 486 nm, for an Abbe number of 10.2, which doesn't count, since the crystal absorbs at or near those wavelengths.", "Sunlight (AM1.5G) offers 27.8 mA/cm² above the band gap of 1.54 eV, of which a film 500 nm thick on a mirror, with no reflection at its front, absorbs 23.0. With only the radiative loss of a perfect absorber with that gap, a film's efficiency would be 26.1%.", "Spin–orbit coupling, which is left out, narrows the least direct gap by 0.53 eV, and may move the onsets by as much. A solar cell's efficiency could be far from this one.", "The remaining notes are on the crystal's structure and ground state.", "The crystal lies 9 meV per atom above another structure of this formula, one built by analogy with a form of Bi₂Te₂S, in space group R-3m.", "The ground state's band edges weren't searched for again with spin–orbit coupling, so its gap with that may be too wide."]}, "run_times": {"this_property": ["HSE06 single point with band energies (20 atoms, 32 k-points, bands at 4 k-points): 2.9 min on 32 vCPUs (Intel Xeon).", "r²SCAN+rVV10 single point with independent-particle optics, 2 runs (20 atoms, 32 k-points): 54 s (1 k-point for the optics, 31 empty bands) and 15 min (97 empty bands) on 4 vCPUs (AMD EPYC).", "Together these used 2.6 vCPU-hours."]}}